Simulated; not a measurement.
{"series": "Capture at the levels of Ga_Zn–v_Zn in wurtzite ZnO", "what_changes": "the charge", "about": "These values are gathered from the members' own records, and the series may have further members that aren't given here. A pair of members is compared in the methods that have both. The methods disagree on it if two put it in opposite orders, each by more than any stated margin, and it's otherwise too close to tell if one is within that margin. Signs are counted likewise. A percentage is null where the mean size is within the margin. Agreement between methods doesn't show that they're right.", "quantities": [{"quantity": "the level above the valence band, in eV", "methods_and_checks": ["DFT, in supercells of 120 to 224 sites, with the screened hybrid HSE06, r²SCAN with 1/ε∞ of exact exchange (DD-r²SCAN), the middle-range hybrid HISS and plain r²SCAN. Each has its own band edges and its own curves, along the line between the two charges' minima. A small v is a vacancy. HSE06's levels passed their lab check, missing 55 measured ones, mostly in Si, Ge and GaN, by 0.13 eV on average (10% of the gap), while HISS's and r²SCAN's failed it. HSE06's differences within a host missed by 0.14 eV, nearly their own mean size, its only three in oxides were about 0.4 eV too shallow, and no gate oxide or silicon nitride was checked."], "members": [{"member": "(+1/0)", "note": "Its own record has further notes. It's outside the gap in r²SCAN.", "HSE06": 0.44, "DD-r²SCAN": 0.96, "HISS": 0.97, "r²SCAN": -0.12}, {"member": "(0/-1)", "HSE06": 0.8, "DD-r²SCAN": 1.31, "HISS": 1.33, "r²SCAN": 0.28}], "agreement": {"margin": 0.03, "all methods": {"on_each_pair's_order": {"disagree": 0}}, "DD-r²SCAN against HSE06": {"on_each_member's_sign": {"agree": 2, "disagree": 0}, "on_each_pair's_order": {"disagree": 0}, "mean_difference": 0.515, "mean_absolute_difference_as_percent_of_the_mean_size": 83.1, "mean_absolute_difference_in_changes_between_members_as_percent_of_their_mean_size": 2.8}, "HISS against HSE06": {"on_each_member's_sign": {"agree": 2, "disagree": 0}, "on_each_pair's_order": {"disagree": 0}, "mean_difference": 0.53, "mean_absolute_difference_as_percent_of_the_mean_size": 85.5, "mean_absolute_difference_in_changes_between_members_as_percent_of_their_mean_size": 0.0}, "r²SCAN against HSE06": {"on_each_pair's_order": {"disagree": 0}, "mean_difference": -0.54, "mean_absolute_difference_as_percent_of_the_mean_size": 87.1, "mean_absolute_difference_in_changes_between_members_as_percent_of_their_mean_size": 11.1}}}, {"quantity": "the mean of the two charges' relaxation energies, in eV", "methods_and_checks": ["DFT, in supercells of 120 to 224 sites, with the screened hybrid HSE06, r²SCAN with 1/ε∞ of exact exchange (DD-r²SCAN), the middle-range hybrid HISS and plain r²SCAN. Each has its own band edges and its own curves, along the line between the two charges' minima. A small v is a vacancy. These missed their lab check: 20 in HSE06, mostly in GaN, were too large by 0.17 eV on average (53% of their mean), as an offset and not a factor, though changes within a host were good to 28%."], "members": [{"member": "(+1/0)", "note": "Its own record has further notes.", "HSE06": 0.66, "DD-r²SCAN": 0.87}, {"member": "(0/-1)", "HSE06": 0.71, "DD-r²SCAN": 0.87, "r²SCAN": 0.27}]}, {"quantity": "the classical barrier to capturing an electron, in eV, where the level is in the gap and the curves give one under 2.5", "methods_and_checks": ["DFT, in supercells of 120 to 224 sites, with the screened hybrid HSE06, r²SCAN with 1/ε∞ of exact exchange (DD-r²SCAN), the middle-range hybrid HISS and plain r²SCAN. Each has its own band edges and its own curves, along the line between the two charges' minima. A small v is a vacancy. These missed their lab check: half of 16 in HSE06 were 0.12 to 2.3 eV where the measured activation energy is under 0.09, so a high one doesn't show that the real capture is slow."], "members": [{"member": "(+1/0)", "note": "Its own record has further notes. HSE06's is 0.5 to 1.0, by where the extension begins. DD-r²SCAN's and HISS's rest on an extended curve. In HSE06 the range of the electron's barrier includes an extension from a point at which two orbitals seem to mix, which tends to be too high."}, {"member": "(0/-1)"}]}, {"quantity": "the classical barrier to capturing a hole, in eV, where the level is in the gap and the curves give one under 2.5", "methods_and_checks": ["DFT, in supercells of 120 to 224 sites, with the screened hybrid HSE06, r²SCAN with 1/ε∞ of exact exchange (DD-r²SCAN), the middle-range hybrid HISS and plain r²SCAN. Each has its own band edges and its own curves, along the line between the two charges' minima. A small v is a vacancy. These missed their lab check: half of 16 in HSE06 were 0.12 to 2.3 eV where the measured activation energy is under 0.09, so a high one doesn't show that the real capture is slow."], "members": [{"member": "(+1/0)", "note": "Its own record has further notes. DD-r²SCAN's and HISS's rest on an extended curve.", "HSE06": 0.01, "DD-r²SCAN": 0.01, "HISS": 0.0}, {"member": "(0/-1)", "note": "HSE06's, HISS's and r²SCAN's rest on an extended curve.", "HSE06": 0.05, "HISS": 0.06, "r²SCAN": 0.0}], "agreement": {"margin": 0.03, "all methods": {"on_each_member's_sign": {"agree": 0, "disagree": 0, "too_close_to_tell": 2}, "on_each_pair's_order": {"disagree": 0}}, "HISS against HSE06": {"on_each_member's_sign": {"disagree": 0}, "on_each_pair's_order": {"disagree": 0}, "mean_difference": 0.0, "mean_absolute_difference_as_percent_of_the_mean_size": 33.3, "mean_absolute_difference_in_changes_between_members_as_percent_of_their_mean_size": 50.0}}}]}